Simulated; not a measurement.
{"property": "hyperfine couplings of a paramagnetic defect, as ESR and ENDOR would see them", "host": "α-quartz SiO₂", "formula": "SiO2", "defect": "As on a site of Si next to Hf on a site of Si", "symbol": "As_Si–Hf_Si", "charge": 0, "spin_S": "1/2", "method": "Every coupling is calculated by DFT, and not measured, in the plane-wave PAW program VASP 6.6.1 (a patched build), with the tensors as in Szász, Hornos, Marsman and Gali (Phys. Rev. B 88, 075202). Each is under its method's name: the screened hybrid HSE06; DD-PBE0, an unscreened hybrid with a share of 1/ε∞ = 0.417 of exact exchange (with ε∞ from r²SCAN in our DFT code); the meta-GGA r²SCAN; or the GGA PBEsol. With less exact exchange a trapped carrier tends to spread further. The cell has 144 sites, on r²SCAN's lattice from our DFT code, with the Γ point alone, a cutoff of 400 eV and the PAW files As_GW, Hf_sv, O and Si_GW. The starting structure and the spin came from an earlier search over sites, shapes and spins, in r²SCAN and HSE06 in our DFT code. HSE06 relaxed it at that spin, aiming at forces under 0.05 eV/Å. Each method was then made self-consistent at that one structure and spin, from HSE06's orbitals. The contact term includes VASP's perturbative term for the core's polarisation at O, which VASP finds with a GGA's potential in every method. It leaves out the frozen core's polarisation at As, Hf and Si. No quadrupole coupling is given for Hf, as the field gradient there depends too much on the PAW file or on spin–orbit coupling. The calculation is scalar-relativistic, with no spin–orbit coupling, and so has no g shift and no orbital term. It has no vibrations either. Nuclear spins, moments and abundances are from EasySpin's table, after Stone (IAEA INDC(NDS)-0658 and 0650).", "lab_check": "For nuclei other than transition-metal guests' own, the method passed its check against 73 measured couplings of 45 centres: HSE06's median error in a coupling's size was 7%, with 65 within 30%. DD-PBE0's was 7%, r²SCAN's 10% and PBEsol's 19%. HSE06's median error in 16 measured quadrupole couplings' sizes was 8%, and 58 of 71 centres had the point group of their source's model. Signs weren't checked, and many of the measured values were read from abstracts or from others' tables. Another 8 measured centres have no finished calculation.", "known_error": "In tests in HSE06 on a few centres, the largest coupling of the atom with the most spin changed by up to 7% in a cell twice as large (5 centres, in SiC, AlN, Si₃N₄ and HfO₂), by up to 3% with a higher cutoff and finer grids (9 centres), and by under 1% when relaxed further (10). In the first two of those tests, weaker couplings changed by up to 11% and 6%. All of those were at the Γ point. For five more centres in smaller cells of InGaZnO₄, In₂O₃ and ZnO, three of them at a mean-value point, the higher cutoff and finer grids changed none by over 4%. In narrower gaps the spin reaches further, and the errors are larger: for Se⁺ in Si, in PBEsol, 512 sites on a mesh changed the nearest Si's coupling by about 20%, and a weaker one by over a factor of two. Each PAW file was tested on a few small radicals or free ions, against all-electron X2C in PySCF in the same functional, with the coupling's operator by our own code. Each isotope below has VASP's error in a for the worst test with s-like spin, and for the worst with pure p or d spin, whose a comes from polarisation alone, where there was such a test. Those errors are percentages of the all-electron HSE06 value, and a positive one lies on the side away from zero. With p or d spin, much of r²SCAN's and PBEsol's difference from HSE06 in a is this error in the core's treatment, so b and the atoms' spins compare the functionals more fairly. The field gradients weren't tested in that way. Quadrupole couplings of B, Zn, Ga, Ge and In may be somewhat off. Searching 61 defects again, with three times the random moves, found a lower state at 7 of their 183 stable charges (4%).", "definitions": "Couplings are for H = S·A·I, with the state's whole spin S, and include the sign of the isotope's magnetic moment. The isotropic part a is the contact term. The axial part b is half of the dipolar principal value of largest size, so an axial tensor has a + 2b along its axis and a − b across it. At g = 2, 28.0 MHz splits a line by 1 mT. Vzz is the electric field gradient's principal value of largest size, and η is |Vxx − Vyy|/|Vzz|. In the methods other than HSE06, b and Vzz are from the principal values whose axes lie nearest to HSE06's. An atom's spin is the net spin, in electrons, of all the space that is nearer to it than to any other atom, so a vacancy's is shared among its neighbours. The parts by angular momentum are those within its PAW sphere, which misses much of a diffuse orbital and can take in some of a neighbour's. Places are in Å from the defect's middle. They and the axes are in the Cartesian frame of the primitive cell below. A small v is a vacancy.", "notes": ["In the search this charge was never the lowest, at any Fermi level in the gap, so it would be seen only out of equilibrium, as after light or irradiation."], "structure_in_HSE06": {"in_words": "One As lies 0.53 Å from a 4-fold site of Si, with 4 O at 1.72 to 1.86 Å. One Hf lies 0.30 Å from a 4-fold site of Si, with 5 O at 1.91 to 2.84 Å. Those two atoms are 3.24 Å apart.", "atoms_as_element_x_y_z_spin": ["As -0.41 1.30 0.89 0.43", "Hf 0.41 -1.30 -0.89 0.00", "O -0.72 0.26 -0.46 0.03", "O -1.33 0.46 2.12 0.05", "O -1.58 2.55 0.37 0.18", "O 1.23 0.47 1.19 0.23", "O 1.59 -0.80 -2.30 0.00", "O 1.52 -2.18 0.40 0.00", "O -0.62 -2.67 -1.74 0.00"]}, "spin_on_all_atoms_by_element": {"HSE06": {"As": 0.43, "Hf": 0.0, "O": 0.55, "Si": 0.02}, "DD-PBE0": {"As": 0.45, "Hf": 0.0, "O": 0.54, "Si": 0.02}, "r²SCAN": {"As": 0.42, "Hf": 0.0, "O": 0.56, "Si": 0.02}, "PBEsol": {"As": 0.4, "Hf": 0.0, "O": 0.57, "Si": 0.02}}, "isotopes": {"⁷⁵As": {"I": "3/2", "γ/2π_MHz/T": 7.315, "Q_barn": 0.314, "natural_abundance_percent": 100.0, "tests_on_radicals": {"with s-like spin": {"all_electron_a_in_HSE06_MHz": 1127, "VASP's_error_percent": {"HSE06": 2, "r²SCAN": -3, "PBEsol": 3}}, "with pure p spin": {"all_electron_a_in_HSE06_MHz": -25.0, "VASP's_error_percent": {"HSE06": 43, "r²SCAN": 218, "PBEsol": -30}}, "VASP's_error_in_b_in_HSE06_percent": 1}}, "¹⁷⁷Hf": {"I": "7/2", "γ/2π_MHz/T": 1.728, "Q_barn": 3.37, "natural_abundance_percent": 18.6, "tests_on_radicals": {"with pure d spin": "none", "with s-like spin": {"all_electron_a_in_HSE06_MHz": 511, "VASP's_error_percent": {"HSE06": 10, "r²SCAN": 10, "PBEsol": 12}}, "VASP's_error_in_b_in_HSE06_percent": -7}}, "¹⁷O": {"I": "5/2", "γ/2π_MHz/T": -5.774, "Q_barn": -0.0256, "natural_abundance_percent": 0.038, "tests_on_radicals": {"with s-like spin": {"all_electron_a_in_HSE06_MHz": -275, "VASP's_error_percent": {"HSE06": 3, "r²SCAN": 15, "PBEsol": 6}}, "with pure p spin": {"all_electron_a_in_HSE06_MHz": -58.8, "VASP's_error_percent": {"HSE06": 5, "r²SCAN": 69, "PBEsol": 19}}, "VASP's_error_in_b_in_HSE06_percent": 2}}, "²⁹Si": {"I": "1/2", "γ/2π_MHz/T": -8.465, "natural_abundance_percent": 4.6832, "tests_on_radicals": {"with s-like spin": {"all_electron_a_in_HSE06_MHz": -416, "VASP's_error_percent": {"HSE06": 1, "r²SCAN": -5, "PBEsol": 2}}, "with pure p spin": {"all_electron_a_in_HSE06_MHz": -145, "VASP's_error_percent": {"HSE06": 3, "r²SCAN": -15, "PBEsol": 8}}, "VASP's_error_in_b_in_HSE06_percent": -1}}}, "about_the_shells": "No symmetry was imposed on the runs. The approximate point group has those of the crystal's operations that keep the nearby atoms within 0.07 Å (0.2 Å in a flexible network, if its bonds match), and the main spins and their couplings within 15%, in HSE06 or on a mesh if one was run. Spins and tensors are averaged over it, since the supercell and its k-point often have less symmetry than the defect. Where they split like nuclei by more than that, the group found is too low. A shell is the nuclei of one element that lie about as far from the defect's middle and whose principal values match within about 5% of the largest, by symmetry or by chance. Its values are their mean, and its place, neighbours and axis are those of one of them. Only the defect's own atoms, those with the most spin and the most strongly coupled are given, and none that lies nearly as close to the defect's image in the next cell. The values are for one frozen structure, whose spin can be gathered on fewer atoms than ESR finds. A real centre that hops or tunnels between like distortions shows their average, and one on another of the host's sites may differ.", "approximate_point_group": "C1", "shells": [{"nucleus": "⁷⁵As", "count": 1, "role": "the defect's own and the one with the most spin in HSE06", "place_Å": "-0.41 1.30 0.89", "neighbours": "4 O at 1.72 to 1.86 Å", "spin_on_each_atom": {"HSE06": 0.434, "DD-PBE0": 0.448, "r²SCAN": 0.424, "PBEsol": 0.402}, "spin_in_its_sphere_in_HSE06": {"s": 0.166, "p": 0.115, "d": 0.017}, "isotropic_a_MHz": {"HSE06": 4028, "DD-PBE0": 4167, "r²SCAN": 3895, "PBEsol": 3769}, "axial_b_MHz": {"HSE06": 105, "DD-PBE0": 116, "r²SCAN": 99.9, "PBEsol": 84.9}, "principal_values_in_HSE06_MHz": [4238, 3942, 3904], "axis_of_b_in_HSE06": "0.58 0.77 0.26", "quadrupole_coupling_eQVzz/h_MHz": {"HSE06": -107, "DD-PBE0": -115, "r²SCAN": -105, "PBEsol": -92.8}, "η_in_HSE06": 0.27}, {"nucleus": "¹⁷⁷Hf", "count": 1, "role": "the defect's own", "place_Å": "0.41 -1.30 -0.89", "from_the_nearest_atom_with_the_most_spin_Å": 3.24, "neighbours": "5 O at 1.91 to 2.84 Å", "spin_on_each_atom": {"HSE06": 0.0, "DD-PBE0": 0.0, "r²SCAN": 0.0, "PBEsol": 0.001}, "isotropic_a_MHz": {"HSE06": 1.0, "DD-PBE0": 0.23, "r²SCAN": 1.33, "PBEsol": 2.67}, "axial_b_MHz": {"HSE06": 0.2, "DD-PBE0": 0.18, "r²SCAN": 0.2, "PBEsol": 0.27}, "principal_values_in_HSE06_MHz": [1.4, 0.87, 0.73], "axis_of_b_in_HSE06": "0.93 -0.27 -0.24"}, {"nucleus": "¹⁷O", "count": 1, "place_Å": "1.23 0.47 1.19", "from_the_nearest_atom_with_the_most_spin_Å": 1.86, "neighbours": "1 Si at 1.63 Å, 1 As at 1.86 Å and 1 Hf at 2.84 Å", "spin_on_each_atom": {"HSE06": 0.226, "DD-PBE0": 0.228, "r²SCAN": 0.229, "PBEsol": 0.223}, "spin_in_its_sphere_in_HSE06": {"s": 0.015, "p": 0.19}, "isotropic_a_MHz": {"HSE06": -125, "DD-PBE0": -137, "r²SCAN": -134, "PBEsol": -108}, "core's_part_of_a_in_HSE06_MHz": 31.0, "axial_b_MHz": {"HSE06": -38.8, "DD-PBE0": -39.5, "r²SCAN": -39.5, "PBEsol": -36.7}, "principal_values_in_HSE06_MHz": [-202, -86.0, -85.6], "axis_of_b_in_HSE06": "-0.61 0.79 0.03", "quadrupole_coupling_eQVzz/h_MHz": {"HSE06": -5.78, "DD-PBE0": -5.96, "r²SCAN": -5.58, "PBEsol": -5.33}, "η_in_HSE06": 0.76}, {"nucleus": "¹⁷O", "count": 1, "place_Å": "-1.58 2.55 0.37", "from_the_nearest_atom_with_the_most_spin_Å": 1.79, "neighbours": "1 Si at 1.62 Å and 1 As at 1.79 Å", "spin_on_each_atom": {"HSE06": 0.184, "DD-PBE0": 0.185, "r²SCAN": 0.187, "PBEsol": 0.184}, "spin_in_its_sphere_in_HSE06": {"s": 0.016, "p": 0.153}, "isotropic_a_MHz": {"HSE06": -135, "DD-PBE0": -145, "r²SCAN": -143, "PBEsol": -122}, "core's_part_of_a_in_HSE06_MHz": 24.2, "axial_b_MHz": {"HSE06": -31.5, "DD-PBE0": -31.8, "r²SCAN": -32.1, "PBEsol": -30.2}, "principal_values_in_HSE06_MHz": [-198, -104, -103], "axis_of_b_in_HSE06": "0.92 -0.34 0.19", "quadrupole_coupling_eQVzz/h_MHz": {"HSE06": -6.54, "DD-PBE0": -6.72, "r²SCAN": -6.31, "PBEsol": -6.09}, "η_in_HSE06": 0.45}, {"nucleus": "¹⁷O", "count": 1, "place_Å": "-1.33 0.46 2.12", "from_the_nearest_atom_with_the_most_spin_Å": 1.75, "neighbours": "1 Si at 1.63 Å and 1 As at 1.75 Å", "spin_on_each_atom": {"HSE06": 0.054, "DD-PBE0": 0.051, "r²SCAN": 0.054, "PBEsol": 0.059}, "spin_in_its_sphere_in_HSE06": {"s": 0.005, "p": 0.043}, "isotropic_a_MHz": {"HSE06": -38.8, "DD-PBE0": -38.3, "r²SCAN": -42.6, "PBEsol": -40.8}, "core's_part_of_a_in_HSE06_MHz": 6.88, "axial_b_MHz": {"HSE06": -9.75, "DD-PBE0": -9.55, "r²SCAN": -9.94, "PBEsol": -10.0}, "principal_values_in_HSE06_MHz": [-58.2, -29.1, -28.9], "axis_of_b_in_HSE06": "0.50 0.82 -0.28", "quadrupole_coupling_eQVzz/h_MHz": {"HSE06": -7.41, "DD-PBE0": -7.6, "r²SCAN": -7.2, "PBEsol": -6.97}, "η_in_HSE06": 0.36}, {"nucleus": "²⁹Si", "count": 1, "place_Å": "-2.14 2.96 -1.10", "from_the_nearest_atom_with_the_most_spin_Å": 3.11, "neighbours": "4 O at 1.61 to 1.62 Å", "spin_on_each_atom": {"HSE06": 0.009, "DD-PBE0": 0.008, "r²SCAN": 0.009, "PBEsol": 0.01}, "spin_in_its_sphere_in_HSE06": {"s": 0.002, "p": 0.005, "d": 0.004}, "isotropic_a_MHz": {"HSE06": -16.8, "DD-PBE0": -15.4, "r²SCAN": -17.1, "PBEsol": -18.8}, "axial_b_MHz": {"HSE06": -2.8, "DD-PBE0": -2.79, "r²SCAN": -2.79, "PBEsol": -2.72}, "principal_values_in_HSE06_MHz": [-22.4, -14.0, -13.9], "axis_of_b_in_HSE06": "0.02 -0.29 0.96"}, {"nucleus": "¹⁷O", "count": 1, "place_Å": "-0.72 0.26 -0.46", "from_the_nearest_atom_with_the_most_spin_Å": 1.72, "neighbours": "1 As at 1.72 Å and 1 Hf at 1.97 Å", "spin_on_each_atom": {"HSE06": 0.026, "DD-PBE0": 0.022, "r²SCAN": 0.025, "PBEsol": 0.032}, "spin_in_its_sphere_in_HSE06": {"s": 0.001, "p": 0.021}, "isotropic_a_MHz": {"HSE06": -6.29, "DD-PBE0": -5.38, "r²SCAN": -8.25, "PBEsol": -8.57}, "core's_part_of_a_in_HSE06_MHz": 3.46, "axial_b_MHz": {"HSE06": -5.37, "DD-PBE0": -5.04, "r²SCAN": -5.36, "PBEsol": -5.88}, "principal_values_in_HSE06_MHz": [-17.0, -1.06, -0.78], "axis_of_b_in_HSE06": "0.59 0.68 0.44", "quadrupole_coupling_eQVzz/h_MHz": {"HSE06": -6.48, "DD-PBE0": -6.7, "r²SCAN": -6.26, "PBEsol": -5.99}, "η_in_HSE06": 0.14}, {"nucleus": "¹⁷O", "count": 1, "place_Å": "-3.04 4.23 -0.65", "from_the_nearest_atom_with_the_most_spin_Å": 4.23, "neighbours": "2 Si at 1.62 to 1.63 Å", "spin_on_each_atom": {"HSE06": 0.014, "DD-PBE0": 0.012, "r²SCAN": 0.016, "PBEsol": 0.019}, "spin_in_its_sphere_in_HSE06": {"s": 0.001, "p": 0.012}, "isotropic_a_MHz": {"HSE06": -3.77, "DD-PBE0": -3.99, "r²SCAN": -4.74, "PBEsol": -3.53}, "core's_part_of_a_in_HSE06_MHz": 2.08, "axial_b_MHz": {"HSE06": -2.69, "DD-PBE0": -2.38, "r²SCAN": -3.08, "PBEsol": -3.35}, "principal_values_in_HSE06_MHz": [-9.16, -1.09, -1.06], "axis_of_b_in_HSE06": "-0.38 0.77 -0.50", "quadrupole_coupling_eQVzz/h_MHz": {"HSE06": -5.13, "DD-PBE0": -5.24, "r²SCAN": -4.9, "PBEsol": -4.83}, "η_in_HSE06": 0.3}], "agreement_between_methods": {"about": "Each is against HSE06. The overlap is 1 − Σ|s − s′|/Σ(|s| + |s′|) over all atoms, and is 1 where their spins are the same. The counts and the mean are over the shells above that have a principal value of 5 MHz or more in HSE06, and the mean is of the changes' sizes, in the principal value whose axis lies nearest to that of HSE06's largest.", "DD-PBE0": {"overlap_of_the_atoms'_spins": 0.98, "shells_with_the_same_sign_of_a": "7 of 7", "same_strongest_shell": true, "mean_change_in_the_largest_principal_value_percent": 5}, "r²SCAN": {"overlap_of_the_atoms'_spins": 0.99, "shells_with_the_same_sign_of_a": "7 of 7", "same_strongest_shell": true, "mean_change_in_the_largest_principal_value_percent": 7}, "PBEsol": {"overlap_of_the_atoms'_spins": 0.96, "shells_with_the_same_sign_of_a": "7 of 7", "same_strongest_shell": true, "mean_change_in_the_largest_principal_value_percent": 10}}, "host_crystal": {"space_group": "P3_221", "primitive_cell_Å": ["4.9192 0.0000 0.0000", "-2.4596 4.2602 0.0000", "0.0000 0.0000 5.4160"], "supercell_matrix": [[-2, 1, 0], [-2, -3, 0], [2, 1, 2]], "nearest_image_Å": 13}, "run_times": ["a rough start in PBEsol or PBEsol+U, an HSE06 relaxation, and the couplings in HSE06 and then in the three other methods, in VASP (144 atoms): 5,898 s on 16 vCPUs (AMD EPYC)."]}